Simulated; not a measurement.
{"formula": "Zn2Ge2AsP3", "space_group": "C2", "property": "point defect", "of": {"defect": "P on As's site"}, "method": {"name": "r²SCAN supercell at one k-point, searched from several starting structures in PBEsol, corrected for its size, and set against HSE06's band edges", "program": "VASP 6.6.1, with our DFT code for the band edges and the permittivity, and pydefect 0.10.1 for the correction", "known_error": "This sort of defect wasn't checked systematically, but donors' levels deeper than 0.1 eV were 0.4 eV from measured ones on average, and anion vacancies' 0.6 eV; formation energies were 0.5 eV off for Schottky and Frenkel pairs, nearly all in halides, and a like calculation of neutral oxygen vacancies was 0.8 eV off."}, "notes": ["Charges from +2 to −2 were calculated, in a supercell of 48 atoms whose images lie 10.2 Å apart. There, at one mean-value k-point, away from Γ, VASP relaxed 16 defect structures with PBEsol, and then, with r²SCAN, the best at each charge that the defect held. A relaxation stops, often at its first step in the second functional, once it is predicted to gain under 4 meV more in the first or 8 meV in the second, and that gain is counted. One that runs out of steps may have up to 50 meV left. The size correction (after Kumagai and Oba) uses a static permittivity of 12.6 to 13.0 by axis.", "An electron that might trap itself beside it wasn't sought. Only the nearest neighbours are listed, so longer bonds may be left out.", "The remaining notes are on the crystal's structure and ground state.", "The gap in r²SCAN is typically 20 to 30% too narrow, by our tests."], "caution": "Some of these results are doubtful; see the notes after them.", "values": {"host_band_gap_eV": 1.8, "stable_charges": [0], "transition_levels": [], "formation_energy_with_fermi_level_at_valence_band_top_eV": {"0": -0.04}, "formation_energy_with_fermi_level_in_mid_gap_eV": -0.04, "growth_for_these_energies": {"favours_the_defect": "most", "chemical_potentials_from_elements_at_0_K_eV": {"P": -0.12, "As": 0.0}, "in_equilibrium_with": ["solid ZnGeAs₂ from the Materials Project", "solid ZnGeP₂ from the Materials Project"]}}, "structure": {"cell": {"a": 12.142, "b": 5.493, "c": 5.511, "beta": 116.76}, "sites": [["Zn", "4c", 0.1291, 0, 0.8699], ["Ge", "4c", 0.1263, 0.5134, 0.381], ["As", "2a", 0, 0.2564, 0], ["P", "2b", 0, 0.7553, 0.5], ["P", "4c", 0.2501, 0.2594, 0.7441]], "relaxed_in": "r²SCAN", "starting_structure": "a calculated one from the Open Quantum Materials Database"}, "ground_state": {"method": "r²SCAN", "program": "our DFT code", "energy_above_hull_meV_per_atom": 4, "magnetic_order": "none"}, "notes_on_the_results": {"notes": ["Aligned by the mean electrostatic potential, HSE06's valence-band top lies 0.26 eV below r²SCAN's, and its conduction-band bottom 0.18 eV above r²SCAN's, whose gap is 1.36 eV with the supercell's settings. Unless it is said below, a deep level stays put while those edges move, so its depth changes by that edge's shift.", "The defect is neutral at every Fermi level, with no level in the gap.", "At a charge of 0, it has 2 Ge at 2.34 Å and 2 Zn at 2.37 Å, where As had 2 Ge at 2.42 Å and 2 Zn at 2.44 Å.", "These energies put the crystal 4 meV per atom above its competing phases of other formulas, which is within the functional's error, so it is taken as level with them, which narrows the chemical potentials' range or fixes them.", "With the Fermi level at the valence-band top, the formation energy is 1.25 eV at a charge of +2. By these runs that charge is never stable, and in a larger cell the defect may not keep it.", "When neutral it costs about nothing, so it mixes freely with the host."]}, "run_times": {"this_property": ["Our DFT code, r²SCAN single point (8 atoms, 60 k-points): 5 s on 4 vCPUs (AMD EPYC 9R45).", "Our DFT code, HSE06 single point with band energies (8 atoms, 5×5×5 k-mesh, bands at 4 k-points): 97 s on 16 vCPUs (AMD EPYC).", "Our DFT code, r²SCAN single point with band energies (8 atoms, 128 k-points, bands at 4 k-points): 7 s on 4 vCPUs (AMD EPYC 9R45).", "Our DFT code, r²SCAN DFPT Γ-point phonons, permittivity and Born charges with their ground state (8 atoms, 96 k-points, 384-point k-mesh for the density and further k-points of its own for the field's response): 97 s on 16 vCPUs (AMD EPYC).", "pydefect, finite-size charge corrections, 14 runs: 1 to 2 s each on 4 vCPUs (AMD EPYC), summing to 25 s.", "Its runs, timed or not, include those on the perfect crystal, and any on an element, but not those behind its hull of competing phases."]}}